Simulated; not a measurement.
{"formula": "AcBeH5", "space_group": "R-3c", "property": "spin–orbit splittings at the band edges", "method": {"name": "r²SCAN with spin–orbit coupling", "program": "dft", "known_error": "In our tests on 11 semiconductors with no atom heavier than tellurium, r²SCAN's split-off energies were typically 5% under the measured ones (in Carrier and Wei, arXiv:cond-mat/0403409), while its gaps are usually too narrow, and its spin splittings have had only one test against measurement (Sakano et al., arXiv:1205.3005)."}, "notes": ["The bands, and so the gap, were made self-consistent with spin–orbit coupling, with no atom moved.", "The crystal has an inversion, which with time reversal keeps every level twofold, so no band's spins are split.", "Coordinates of k are in the reciprocal axes of the conventional cell.", "The remaining notes are on the crystal's structure and ground state.", "The gap in r²SCAN is typically 20 to 30% too narrow, by our tests."], "structure": {"cell": {"a": 4.435, "c": 24.276}, "sites": [["Ac", "6b", 0, 0, 0], ["Be", "6a", 0, 0, 0.25], ["H", "12c", 0, 0, 0.1801], ["H", "18e", 0.3238, 0, 0.25]], "relaxed_in": "r²SCAN", "starting_structure": "a guess, made by putting other elements into another crystal's structure, and relaxing or resizing it with learned potentials"}, "values": {"r²SCAN_gap_without_the_coupling_eV": 2.64, "r²SCAN_gap_with_the_coupling_eV": 2.61, "valence_top_at": "zone-boundary point k = (0, 0.5, 1)", "conduction_bottom_at": "Γ", "valence_spin_splitting_meV": 0, "valence_spin_splitting_coefficient_α_eV_Å": 0, "conduction_spin_splitting_meV": 0, "conduction_spin_splitting_coefficient_α_eV_Å": 0}, "ground_state": {"method": "r²SCAN", "program": "dft", "energy_above_hull_meV_per_atom": 0, "magnetic_order": "none"}, "notes_on_the_results": {"notes": ["Without the coupling, neither edge is a threefold level that lies clear of the other bands, so no split-off energy is given."]}, "run_times": {"this_property": ["r²SCAN+SOC single point with band energies (14 atoms, 64 k-points, with a search for the band edges over many further k-points): 38 s on 16 vCPUs (Intel Xeon)."]}}